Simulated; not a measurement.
{"step": "Ti(N(CH3)2)2(NH3)(Cp)* → Ti(N(CH3)2)(NH3)(Cp)* + N(CH3)2*", "abbreviations": {"Cp": "cyclopentadienyl, C5H5"}, "face": "TiN(100)", "about": "Part of a network of reactions for the thermal atomic layer deposition of TiN on itself. The slab was cut from the crystal at rev-vdW-DF2's lattice (a = 4.230 Å), and is 6.4 Å thick, with its lowest 50% of atoms held and N and Ti outermost. In rev-vdW-DF2 it had the lowest surface energy of 6 endings with the film's own formula, of 6 low-index faces that aren't polar, each in its smallest cell. In rev-vdW-DF2's tests of this slab with Cl, CO and an adatom, a finer k-mesh than the energies' moved an energy of adsorption by up to 0.03 eV (1.4%), a wider cell (where the site was the same) by 0.010 eV (0.5%), and more held layers by 0.12 eV (6.2%), where the percentages are of those energies' mean size. Its low work function can bring the program's warning of density in the vacuum, but 7.5 Å more vacuum moved the energies of NH₃, NH₂ and Br by under 0.001 eV (0.1% of their binding). Vibrations are taken on a rigid slab, so by the reduced mass the stretch of a bond to one of its N, other than H's, can be a quarter or more too low.", "method": "Plane-wave PAW DFT in our DFT code. rev-vdW-DF2 made the structures and vibrations, from starts that learned potentials proposed, and r²SCAN+rVV10, optB88-vdW and RPBE are single points on those structures. optB88-vdW is close kin to rev-vdW-DF2, so their agreement shows little, and RPBE has no dispersion, so it binds large fragments too weakly. A star marks what is adsorbed. Each fragment is alone in its cell on a clean face, where a film that grows is crowded and rough. Energies are electronic, with no zero-point energy unless they say so. The slab is Ti60N60, with its lowest 60 atoms held, in a cell of 1.34 nm² by 25 Å, with a dipole correction. Its k-mesh is 2×2 shifted for structures and 2×2 shifted for energies, which are extrapolated from a Gaussian smearing of 0.2 eV. Each energy had a search for lower electronic states. rev-vdW-DF2's also tested for a magnet, and the other methods have spin only where it found one. Wavenumbers are with the slab held still, so by the reduced mass the stretch of a bond to one of its atoms is too low, by up to about half where that atom is much the lighter. Reactants and products are each at their lowest found, and apart, from runs that aren't among those timed here. Atoms count as bonded within 1.22 times the sum of their covalent radii plus 0.1 Å, and hollows of different stacking aren't told apart.", "search": "The learned potential PET-MAD began 18 scans and 40 guesses with the bonds half made, and refined the lowest, which it also tried at 24 other places. Another learned potential climbed from 32 copies of the lowest tops. DFT tried 5 of the lowest paths, and a lower one may exist. Moves between sites and conformers are taken to be faster than the step. One calculator jumped between all these structures, which is the likely cause of any warning on its trajectory's energy.", "known_errors": ["Against 15 barriers of small molecules on Ru, Rh, Ir and NiAl, derived from measurements (three are those of functionals that match molecular beams, one of them RPBE), the mean absolute error was 0.41 eV (46% of the mean size) in rev-vdW-DF2, 0.50 (55%) in r²SCAN+rVV10, 0.35 (39%) in optB88-vdW and 0.16 (18%) in RPBE. On average rev-vdW-DF2 put the 7 from the gas 0.56 eV (77%) too low, the 5 splittings on the surface 0.29 eV (31%) too low and the 3 recombinations 0.28 eV (22%) too high. In rev-vdW-DF2, 29 differences between them of over 0.2 eV (0.87 on average) were 58% off, and 86% had the right sign. So rev-vdW-DF2 missed our pass mark (0.2 eV and 25%, with differences under 50% off and 85% right in sign). RPBE met it. Trends between faces are barely tested. No measured case had a halogen, a precursor or a large ligand, or was on Mo or a silicide.", "In all 26 whole reactions that were checked against tabulated enthalpies (of metal halides, carbonyls and RuO₄), all four methods put the way from the gaseous precursor to the film too far uphill, by a mean 1.6 to 1.9 eV a molecule (47% to 57% of the mean size). Their spread doesn't show this error, and how it's shared among the steps is unknown.", "A random 162 steps were searched again on PET-MAD alone, about three times as hard and from another seed. In rev-vdW-DF2 its top was over 0.1 eV lower (about 14% of a typical barrier) in 24, and that much higher in 11. Only 10 of the lower ones were converged saddles that lead to the products, and those were at most 0.5 eV lower.", "As a test of the program alone, VASP made r²SCAN+rVV10 single points on the same structures for 1099 steps of smaller fragments without spin. Its barriers differed from our DFT code's by a mean 0.004 eV (0.6% of their mean size), and by at most 0.03."], "outcome": "The top is a saddle that was converged on DFT's forces, with a negative curvature along its mode. DFT relaxations from its two sides gave the structures before and after it. Those could stop at 0.05 eV/Å, so either may be a shelf and no true minimum.", "top_above_the_reactants_eV": {"rev-vdW-DF2": 0.54, "r²SCAN+rVV10": 0.38, "optB88-vdW": 0.54, "RPBE": 0.76, "range": "0.38 eV, 68% of their mean size (0.16 eV without RPBE)"}, "reaction_energy_eV": {"rev-vdW-DF2": -0.23, "r²SCAN+rVV10": -0.36, "optB88-vdW": -0.2, "RPBE": -0.36, "range": "0.16 eV, 56% of their mean size (0.16 eV without RPBE)", "signs": "agree"}, "rates": {"about": "By transition-state theory, at kT/h over the highest in free energy of the top and the two sides, with no tunnelling, diffusion or count of equivalent paths. Where two fragments meet, a constant is per site, and is to be multiplied by both coverages. The adsorbate's atoms vibrate harmonically on a rigid slab, with imaginary modes and those under 50 cm⁻¹ raised to that, which understates the entropy of what is loosely bound.", "°C": [200, 300, 400], "forward": {"rev-vdW-DF2_zero_point_change_to_the_top_eV": 0.02, "rev-vdW-DF2_prefactor_over_the_top_at_300_°C_per_s": "1.3e+12", "log10_rate_constant_per_s": {"rev-vdW-DF2": [6.1, 7.1, 7.9], "r²SCAN+rVV10": [7.8, 8.6, 9.1], "optB88-vdW": [6.1, 7.1, 7.9], "RPBE": [3.8, 5.2, 6.2], "range": [4.0, 3.4, 2.9], "range_without_RPBE": [1.7, 1.5, 1.2]}}, "backward": {"rev-vdW-DF2_zero_point_change_to_the_top_eV": 0.04, "rev-vdW-DF2_prefactor_over_the_top_at_300_°C_per_s": "2.6e+11", "log10_rate_constant_per_s": {"rev-vdW-DF2": [2.7, 4.2, 5.3], "r²SCAN+rVV10": [3.2, 4.6, 5.6], "optB88-vdW": [3.1, 4.5, 5.5], "RPBE": [-0.9, 1.2, 2.7], "range": [4.1, 3.4, 2.9], "range_without_RPBE": [0.5, 0.4, 0.3]}}}, "in_rev-vdW-DF2": {"apart": {"Ti(N(CH3)2)2(NH3)(Cp)*": "Ti to 1 N and 4 Ti; N to 1 Ti (×2)", "Ti(N(CH3)2)(NH3)(Cp)*": "Ti to 1 N and 4 Ti; N to 1 Ti (×2)", "N(CH3)2*": "N to 1 Ti"}, "along_the_path": {"before": {"eV_against_the_top_on_the_structures_mesh": -0.06, "parting_Ti1–N6_Å": 2.5, "bonded": "Ti to 1 N and 3 Ti; N to 1 Ti (×2)"}, "top": {"eV_against_the_top_on_the_structures_mesh": 0.0, "parting_Ti1–N6_Å": 3.25, "bonded": "Ti to 1 N and 3 Ti; N to 1 Ti (×2)"}, "after": {"eV_against_the_top_on_the_structures_mesh": -0.06, "parting_Ti1–N6_Å": 3.63, "bonded": "Ti to 1 N and 2 Ti; N to 1 Ti (×2)"}}, "at_the_top": {"bonds_to_the_slab_Å": {"Ti1–N(s)": [2.15], "Ti1–Ti(s)": [2.92, 2.92, 3.42], "N6–Ti(s)": [2.13], "N15–Ti(s)": [2.23]}, "own_bonds_Å": {"C2–N6": 1.45, "N6–C7": 1.45, "Ti1–N15": 2.13, "C11–N15": 1.46, "N15–C16": 1.47, "Ti1–C20": 2.48, "Ti1–C22": 2.54, "C20–C22": 1.41, "Ti1–C24": 2.44, "C22–C24": 1.41, "Ti1–C26": 2.34, "C24–C26": 1.43, "Ti1–C28": 2.37, "C20–C28": 1.42, "C26–C28": 1.42, "Ti1–N30": 2.28}, "bader_charge_e": -0.27, "bader_charges_e": {"Ti1": 1.55, "C2": 0.32, "N6": -1.08, "C7": 0.3, "C11": 0.32, "N15": -1.14, "C16": 0.3, "C20": -0.15, "C22": -0.1, "C24": -0.17, "C26": -0.19, "C28": -0.15, "N30": -1.1}, "work_function_eV": {"clean": 3.18, "with_it": 2.73}, "d_band_centre_of_the_bonded_atoms_when_clean_eV": 0.79, "moment_of_the_cell_μB": 0.77, "largest_move_of_a_slab_atom_Å": 0.26, "wavenumbers_cm-1": "62i 53 57 69 82 94 110 141 150 156 184 193 202 211 224 252 254 260 261 289 300 319 327 335 346 365 421 428 444 481 496 508 528 585 595 720 745 774 810 832 836 898 912 916 998 1010 1013 1023 1043 1049 1054 1060 1082 1094 1104 1110 1129 1150 1181 1190 1245 1351 1355 1360 1368 1382 1385 1409 1417 1424 1426 1434 1441 1449 1452 1463 1467 1580 1594 2593 2738 2783 2816 2838 2846 2860 2894 2969 2969 2981 3034 3112 3116 3143 3186 3195 3281 3373 3433", "structure_Å": "Ti1 0.00 0.00 2.26; C2 2.49 3.25 2.60; H3 2.57 3.32 3.70; H4 3.15 2.42 2.28; H5 2.92 4.21 2.21; N6 1.13 3.05 2.14; C7 0.39 4.20 2.59; H8 -0.68 4.15 2.33; H9 0.48 4.36 3.69; H10 0.79 5.17 2.16; C11 -2.78 -1.21 2.79; H12 -3.15 -0.24 2.46; H13 -2.74 -1.24 3.90; H14 -3.54 -1.97 2.49; N15 -1.47 -1.53 2.20; C16 -1.20 -2.92 2.59; H17 -1.29 -3.06 3.69; H18 -0.19 -3.23 2.29; H19 -1.94 -3.60 2.14; C20 0.55 -0.22 4.67; H21 -0.17 -0.01 5.46; C22 0.84 -1.49 4.14; H23 0.38 -2.42 4.45; C24 1.83 -1.35 3.15; H25 2.29 -2.15 2.57; C26 2.19 0.03 3.09; H27 2.99 0.45 2.47; C28 1.40 0.72 4.04; H29 1.43 1.78 4.26; N30 -1.47 1.56 3.04; H31 -1.79 1.27 3.96; H32 -0.82 2.35 3.15; H33 -2.29 1.92 2.54; Ti(s) 0.93 2.47 0.10; Ti(s) -1.31 -1.28 -0.01; Ti(s) 1.68 -0.52 -0.07; N(s) -0.18 0.57 0.20"}}, "notes": ["Whatever has over nine atoms other than H is in a wider cell than the rest. Each energy is taken against its own cell's clean slab."], "run_times": ["a search for a fragment's poses with the learned potential PET-MAD (153 atoms): 2,072 s on 16 vCPUs (Intel Xeon).", "a search for a step's saddles with the learned potential PET-MAD (153 atoms): 2,147 s on 16 vCPUs (AMD EPYC).", "rev-vdW-DF2 search for a saddle and its ends in our DFT code, with the learned potential PET-MAD choosing the steps, 2 runs (153 atoms): 2,020 to 12,654 s each on 16 vCPUs (Intel Xeon).", "rev-vdW-DF2 relaxation of a slab in our DFT code (120 atoms): 53 s on 16 vCPUs (AMD EPYC).", "rev-vdW-DF2 single point on a slab in our DFT code, with a search for lower electronic states, 3 runs (120 to 153 atoms): 85 to 949 s each on 16 vCPUs (AMD EPYC, Intel Xeon).", "r²SCAN+rVV10 single point on a slab in our DFT code, with a search for lower electronic states, 2 runs (120 to 153 atoms): 297 to 924 s each on 16 vCPUs (Intel Xeon).", "optB88-vdW single point on a slab in our DFT code, with a search for lower electronic states, 2 runs (120 to 153 atoms): 63 to 398 s each on 16 vCPUs (AMD EPYC).", "RPBE single point on a slab in our DFT code, with a search for lower electronic states, 2 runs (120 to 153 atoms): 45 to 392 s each on 16 vCPUs (AMD EPYC, Intel Xeon).", "searches for saddles and their ends with a learned potential, and not DFT (153 atoms): 33 s on one shared H100.", "rev-vdW-DF2 force constants of an adsorbate by finite differences in our DFT code, 6 runs (153 atoms): 1,299 to 4,524 s each on 16 vCPUs (AMD EPYC, Intel Xeon)."]}